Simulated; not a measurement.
{"formula": "KAgTe", "space_group": "P6_3/mmc", "property": "orbital make-up of the electronic states", "method": {"name": "r²SCAN+rVV10, with Löwdin's projections of the states", "program": "our DFT code", "known_error": "In our tests on 61 crystals, our DFT code and VASP agreed within 0.05 eV on a centre and 1 point on a share nine times in ten, but another choice of orbitals often changes a share by 10 to 60% of itself, and typically moves a centre by 0.1 eV, or by 0.3 for an early metal's d and 0.7 for a metal's p."}, "notes": ["Our DFT code projects the states on free atoms' orbitals, made orthogonal by Löwdin's method, and our own script averages over energy, so counts and shares are approximate.", "A shell's centre is the mean energy of the middle 80% of its filled states, over all its element's atoms, and its marks are the means around their 10% and 90% points. Its count includes its share of the bonds, so a formally empty shell has one too.", "Energies are from the valence-band top, and states are counted down to −12 eV, or −17 for K 3p, Te 5s and Te 5p. A shell may have gaps between its marks, so its centre is a mean and needn't be a level. Weight in a distant band can pull a mark far out, and the centre too.", "The shares of the highest filled and the lowest empty state are means over any states that are degenerate with them. Those within 0.3 eV can differ, since a flatter band nearby can outweigh that state.", "These states are calculated without spin–orbit coupling, which would split Te 5p.", "The remaining notes are on the crystal's structure and ground state.", "r²SCAN+rVV10 puts Cu's and Ag's filled d levels too high, so such a compound's gap is typically 0.6 to 1.1 eV too narrow, and can close.", "With spin–orbit coupling a gap in r²SCAN+rVV10 is usually too narrow, so it needn't be nearer the real one than the gap without."], "caution": "Some of these results are doubtful; see the notes after them.", "values": {"filled_shells": {"K 3p": {"electrons_per_atom": 6.0, "centre_eV": -14.28, "lower_mark_eV": -14.3, "upper_mark_eV": -14.2}, "Ag 4d": {"electrons_per_atom": 9.9, "centre_eV": -4.32, "lower_mark_eV": -5.0, "upper_mark_eV": -3.1}, "Te 5s": {"electrons_per_atom": 1.8, "centre_eV": -10.98, "lower_mark_eV": -11.2, "upper_mark_eV": -9.1}, "Te 5p": {"electrons_per_atom": 5.0, "centre_eV": -2.29, "lower_mark_eV": -4.9, "upper_mark_eV": -1.0}}, "shares_within_0.3_eV_of_the_valence_band_top_percent": {"Te 5p": 75, "Ag 4d": 20, "the rest": 5}, "shares_within_0.3_eV_of_the_conduction_band_bottom_percent": {"Te 5s": 29, "Te 5p": 8, "Ag 4d": 2, "the rest": 60}, "shares_of_the_highest_filled_state_percent": {"Te 5p": 76, "Ag 4d": 21, "the rest": 3}, "shares_of_the_lowest_empty_state_percent": {"Te 5s": 33, "Ag 4d": 2, "the rest": 65}}, "structure": {"cell": {"a": 4.777, "c": 9.314}, "sites": [["K", "2a", 0, 0, 0], ["Ag", "2c", "1/3", "2/3", 0.25], ["Te", "2d", "1/3", "2/3", 0.75]], "relaxed_in": "r²SCAN+rVV10", "starting_structure": "a calculated one, made by putting other elements into a structure from the Materials Project or the Crystallography Open Database and relaxing it with the learned potential PET-OMat"}, "ground_state": {"method": "r²SCAN+rVV10", "program": "our DFT code", "energy_above_hull_meV_per_atom": 0, "magnetic_order": "none"}, "notes_on_the_results": {"notes": ["The highest energy at which K 3p holds most of the states is −14.24 eV, and the next band begins 2.85 eV above that.", "The rest of the states lies in shells that aren't named, such as most elements' outer s, or in no orbital, as between the atoms. At the conduction-band bottom it is so large that the named shells are a poor description. Most metals' empty p shells aren't projected on, so their neighbours' counts and shares take in part of that weight."]}, "run_times": {"this_property": ["Our DFT code, r²SCAN+rVV10 single point with density of states (6 atoms, 196 k-points, 1,176-point k-mesh for the density of states): 6 s on 16 vCPUs (AMD EPYC)."]}}